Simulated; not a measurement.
{"formula": "Zr3CS3", "space_group": "P2_1/m", "property": "optical response and colour of a metal", "method": {"name": "r²SCAN", "program": "dft", "known_error": "In our tests on 21 metals, its reflectance near 633 nm missed the measured one by 4 percentage points in the median, but by 19 to 28 in copper, TiN and AuAl₂, and in an earlier test by 38 in VN."}, "notes": ["The spectrum is that of independent particles, without local fields or spin–orbit coupling. The free electrons' damping isn't calculated, but taken as 0.1 eV. The transitions between bands are smeared by 0.1 eV, and their lifetimes, which would smooth peaks and dips, are left out.", "A reflectance is a flat surface's at normal incidence, and the colour is that of its mirror reflection in daylight. They and ε are means over polarisations. The film is free-standing and has that mean ε, and the sunlight is AM1.5G. The sphere is far smaller than the wavelength, and a value for a range is a mean over photon energy.", "The lowest plasmon is taken as the first energy at which ε₁ rises through zero with an ε₂ under 2, or under 5 if that zero is sharp. The strongest peak of energy loss can lie far higher. Over 8 eV ε₁ often grazes zero, so the plasmon can be many eV wide, and another zero could have counted. Its energy hasn't been tested against measurement."], "values": {"unscreened_plasma_energy_of_free_electrons_eV": 2.34, "least_unscreened_plasma_energy_over_polarisations_eV": 1.09, "polarisation_of_plasmon_and_onset": "in the direction in which the crystal conducts best", "lowest_plasmon_eV": 19.99, "interband_onset_eV": null, "reflectance_percent": {"450 nm": 35, "550 nm": 35, "633 nm": 37, "650 nm": 37}, "permittivity_at_633_nm": {"ε1": 5.7, "ε2": 7.1}, "interband_ε2": {"0.5 eV": 12, "0.75 eV": 5.9, "1 eV": 13, "1.25 eV": 14, "1.5 eV": 16, "2 eV": 7.0, "3 eV": 8.6, "5 eV": 7.6}, "colour_CIELAB": {"L*": 66, "a*": 2, "b*": 1, "C*": 2}, "sunlight_absorbed_by_an_opaque_piece_percent": 58, "daylight_through_a_10_nm_film_percent": 45, "width_of_hyperbolic_range_eV": 0.73, "absorption_of_a_small_sphere_in_water_um2_per_um3": {"400 to 700 nm": 16, "700 to 1350 nm": 7.8}, "mean_interband_ε2_from_800_to_2500_nm": 12}, "structure": {"cell": {"a": 7.243, "b": 3.526, "c": 10.055, "beta": 91.32}, "sites": [["Zr", "2e", 0.1, 0.25, 0.3876], ["Zr", "2e", 0.1249, 0.25, 0.8548], ["Zr", "2e", 0.6651, 0.25, 0.3749], ["C", "2e", 0.1241, 0.25, 0.6262], ["S", "2e", 0.1312, 0.25, 0.1267], ["S", "2e", 0.6223, 0.25, 0.6294], ["S", "2e", 0.626, 0.25, 0.1256]], "relaxed_in": "r²SCAN", "starting_structure": "a calculated one from the Alexandria database"}, "ground_state": {"method": "r²SCAN", "program": "dft", "energy_above_hull_meV_per_atom": 13, "magnetic_order": "none"}, "notes_on_the_results": {"notes": ["The free electrons' plasma energy is 2.34 eV (3.7 along b, 1.3 at 12° from c and 1.1 at 11° from a). The plasmon is given for light polarised in the direction in which the crystal conducts best. That polarisation's ε₁ first rises through zero at 1.68 eV, but with an ε₂ of 5.5 that is too damped to count as a plasmon. The lowest zero that is sharp, or has little loss, is the plasmon at 19.99 eV.", "Up to 8 eV, the mean ε₂ of the transitions between bands has local peaks of 16 at 1.4 eV, 10 at 2.8 eV and 9.8 at 6.1 eV. For light polarised in the direction in which the crystal conducts best, the ε₂ of the transitions between bands is already over 1 at 0.3 eV, the lowest energy that is looked at, so no onset is given. A clear window, in which it stays under 1 just above the plasmon, is looked for only where the plasmon lies under 5 eV.", "At 633 nm, by axis, ε is −2.9 + 10i at 31° from c, 3.5 + 4.6i along b and 17 + 6.6i at 30° from a. Depending on the polarisation, the reflectance runs from 22 to 49%, a contrast of 27 points.", "The absorption of a small sphere of it in water has no strong, clear peak between 0.5 and 5 eV. The sphere's plasmon needs ε₁ near −3.5 and a small ε₂.", "From 0.33 eV to 1.06 eV the crystal is hyperbolic: ε₁ is negative for one polarisation and positive for another, and in both larger in size than ε₂. The loss matters least at 0.80 eV, where ε is −25 + 10i along b and 12 + 1.5i at 26° from a. Its lower end is set by the positive ε₁, and just beyond it ε is 7.3 + 7.9i at 40° from c. Its upper end is set by the negative ε₁, and just beyond it ε is −6.7 + 7.0i along b."]}, "run_times": {"this_property": ["r²SCAN single point with independent-particle optics (14 atoms, 216 k-points, 164 bands, k·p interpolation between the k-points): 58 s on 16 vCPUs (AMD EPYC)."]}}